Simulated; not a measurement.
{"formula": "PdScF6", "space_group": "P-1", "property": "band gap", "method": {"name": "HSE06, without phonons or spin–orbit coupling", "program": "dft", "known_error": "In our one test on a magnet of a 4d or 5d metal HSE06's gap was about 2 eV wider than the measured one, and in 44 magnetic insulators of 3d metals it missed by 0.7 eV on average."}, "notes": ["Whether the gap is direct is judged in the zone of the magnetic cell, which is twice as large as the crystal's primitive cell and folds its bands.", "Excitations within a partly filled d shell can absorb light far below this gap.", "The remaining notes are on the crystal's structure and ground state.", "r²SCAN can choose the wrong magnetic order, or give one to a crystal that really has none."], "structure": {"cell": {"a": 5.105, "b": 5.103, "c": 5.514, "alpha": 62.95, "beta": 89.72, "gamma": 61.48}, "sites": [["Pd", "1a", 0, 0, 0], ["Sc", "1f", 0.5, 0, 0.5], ["F", "2i", 0.1141, 0.1318, 0.2458], ["F", "2i", 0.2401, 0.1431, 0.7519], ["F", "2i", 0.3994, 0.4807, 0.2605]], "relaxed_in": "r²SCAN", "starting_structure": "a calculated one from the Alexandria database"}, "values": {"band_gap_eV": 2.79, "gap_type": "direct", "least_direct_gap_eV": 2.79, "sizes_of_the_largest_moments_within_atomic_spheres_μB": {"Pd": 0.64}}, "ground_state": {"method": "r²SCAN", "program": "dft", "energy_above_hull_meV_per_atom": 61, "band_gap_eV": 1.01, "magnetic_order": "antiferromagnetic"}, "run_times": {"this_property": ["HSE06 single point (16 atoms, 32 k-points, spin-polarised): 28 s on 16 vCPUs (AMD EPYC)."]}}